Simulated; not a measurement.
{"formula": "NbPd6Ga", "space_group": "P4/mmm", "property": "electric field gradients and quadrupole couplings", "method": {"name": "r²SCAN", "program": "our DFT code", "known_error": "In our tests on 74 crystals, 83 quadrupole couplings of various elements lay typically 10% from the measured ones, and within 25% four times in five, though small ones can be far off."}, "notes": ["The gradients are for atoms at rest. Vzz is the tensor's principal value of largest size. A coupling is the size of eQVzz/h, for the isotope's tabulated quadrupole moment Q (Stone, IAEA, INDC(NDS)-0833, 2021). A site's number counts its element's sites in the structure's order."], "caution": "Some of these results are doubtful; see the notes after them.", "values": {"sites": {"Nb": {"Vzz_1e21_V_per_m2": 1.53, "asymmetry": 0.0, "isotope": "93Nb", "quadrupole_coupling_size_MHz": 11.8, "highest_NQR_line_MHz": 1.97}, "Pd1": {"Vzz_1e21_V_per_m2": -8.61, "asymmetry": 0.0, "isotope": "105Pd", "quadrupole_coupling_size_MHz": 137, "highest_NQR_line_MHz": 41.2}, "Pd2": {"Vzz_1e21_V_per_m2": -7.91, "asymmetry": 0.0, "isotope": "105Pd", "quadrupole_coupling_size_MHz": 126, "highest_NQR_line_MHz": 37.9}, "Pd3": {"Vzz_1e21_V_per_m2": -9.1, "asymmetry": 0.2, "isotope": "105Pd", "quadrupole_coupling_size_MHz": 145, "highest_NQR_line_MHz": 43.2}, "Ga": {"Vzz_1e21_V_per_m2": 0.28, "asymmetry": 0.0, "Vzz_axis": "along c", "isotope": "69Ga", "quadrupole_coupling_size_MHz": 1.14, "highest_NQR_line_MHz": 0.571}}}, "structure": {"cell": {"a": 3.914, "c": 7.813}, "sites": [["Nb", "1a", 0, 0, 0], ["Pd", "1c", 0.5, 0.5, 0], ["Pd", "1d", 0.5, 0.5, 0.5], ["Pd", "4i", 0, 0.5, 0.2476], ["Ga", "1b", 0, 0, 0.5]], "relaxed_in": "r²SCAN", "starting_structure": "a calculated one from the Alexandria database"}, "ground_state": {"method": "r²SCAN", "program": "our DFT code", "energy_above_hull_meV_per_atom": 0, "magnetic_order": "none"}, "notes_on_the_results": {"notes": ["At Ga, a coarser mesh of k-points changes the gradient by 7%.", "By Löwdin's projections, Ga's p orbital along the axis of Vzz holds 0.73 electrons, and the two across it 0.69 each on average. These counts move charge from anions to cations, so they compare only between sites with like neighbours, and to about 0.03 electron. In our tests an imbalance of under 0.2 electron followed the gradient poorly.", "The gradient at Pd1, Pd2 and Pd3 is what is left of large parts that cancel. In our repeats of gradients over 0.3 × 10²¹ V/m² that passed our other checks, our DFT code's and VASP's sizes differed by over a quarter at 3 of 36 sites of Pd and 12 of 55 of Pt.", "At Nb, Pd1, Pd2 and Pd3, a coarser mesh of k-points may change the gradient by up to a quarter, or by 0.04 × 10²¹ V/m² where it is small."]}, "run_times": {"this_property": ["Our DFT code, r²SCAN single point with electric field gradients (8 atoms, 3,150 k-points): 12 s on 16 vCPUs (AMD EPYC).", "Our DFT code, r²SCAN single point with electric field gradients (8 atoms, 1,536 k-points): 24 s on 4 vCPUs (AMD EPYC).", "Our DFT code, r²SCAN single point (8 atoms, 810 k-points): 30 s on 4 vCPUs (AMD EPYC).", "Together these used 6.8 vCPU-minutes."]}}